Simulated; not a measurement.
{"formula": "Cd3(CO3)(SeO3)(OH)2", "space_group": "Pnma", "property": "band gap", "method": {"name": "HSE06, without phonons or spin–orbit coupling, but for the values that name the coupling", "program": "dft", "known_error": "In our tests on crystals other than halides to which it gave 4 to 6 eV, HSE06 missed 14 measured band gaps by 0.4 eV on average, nearly always too narrow, and 28 edges of absorption by as much, either way."}, "notes": ["Coordinates of k are in the reciprocal axes of the conventional cell."], "values": {"band_gap_eV": 4.87, "gap_type": "indirect", "valence_top_at": "zone-boundary point k = (0, 0.5, 0.5)", "conduction_bottom_at": "Γ", "least_direct_gap_eV": 4.96, "least_direct_gap_at": "Γ", "band_gap_with_spin_orbit_eV": 4.87}, "structure": {"cell": {"a": 6.519, "b": 10.455, "c": 10.305}, "sites": [["Cd", "4c", 0.2547, 0.25, 0.1237], ["Cd", "8d", 0.0288, 0.5456, 0.3323], ["H", "8d", 0.1391, 0.0087, 0.0927], ["C", "4c", 0.1253, 0.25, 0.8518], ["Se", "4c", 0.2498, 0.25, 0.4751], ["O", "4c", 0.0468, 0.25, 0.7367], ["O", "4c", 0.3828, 0.25, 0.3346], ["O", "8d", 0.0738, 0.1293, 0.4594], ["O", "8d", 0.1622, 0.1435, 0.9095], ["O", "8d", 0.2078, 0.0362, 0.1709]], "relaxed_in": "r²SCAN+rVV10", "starting_structure": "a measured one from the Crystallography Open Database"}, "ground_state": {"method": "r²SCAN+rVV10", "program": "dft", "energy_above_hull_meV_per_atom": 0, "band_gap_eV": 3.72, "magnetic_order": "none"}, "notes_on_the_results": {"notes": ["Spin–orbit coupling doesn't change the gap in r²SCAN on this structure, and so is taken not to change HSE06's."]}, "run_times": {"this_property": ["HSE06 single point with band energies (60 atoms, 12 k-points, bands at 7 k-points): 73 s on 32 vCPUs (Intel Xeon).", "r²SCAN single point (60 atoms, 16 k-points): 31 s on 4 vCPUs (Intel Xeon).", "r²SCAN single point (60 atoms, 54 k-points): 18 s on 16 vCPUs (AMD EPYC).", "r²SCAN single point with band energies, 2 runs (60 atoms, 16 k-points): 14 s (bands at 11 k-points) and 38 s (bands at 48 k-points) on 16 vCPUs (AMD EPYC).", "r²SCAN+SOC single point with band energies (60 atoms, 16 k-points, with a search for the band edges over many further k-points): 59 s on 16 vCPUs (AMD EPYC).", "Together these used 75 vCPU-minutes.", "Of these, the runs added for a study of the band edges with spin–orbit coupling (methods run: r²SCAN, r²SCAN+SOC) used 36 vCPU-minutes.", "A calculation may also rest on runs that weren't added for it."]}}